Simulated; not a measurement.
{"formula": "BaIrO3", "space_group": "Pm-3m", "property": "relaxed structure and ground state", "method": {"name": "RPBE", "program": "dft", "in_general": "The crystal is relaxed with density functional theory in a plane-wave PAW code, using RPBE, a GGA functional, with spin. DFT starts from a learned potential's guess (PET-MAD or PET-OMat) where that lies near the starting structure, and from the starting structure too where the guess goes far. A few collinear magnetic orders are tried wherever a moment survives, and the relaxation keeps the starting symmetry unless such an order lowers it. All this is at 0 K, for perfectly ordered crystals, without zero-point energy, spin–orbit coupling, a Hubbard U or long-range dispersion forces.", "caveats": ["The ground state's runs didn't search the filling of the open d or f shell, so a state of lower energy, perhaps with a gap, may have been missed."]}, "values": {"volume_Å3_per_atom": 13.75, "density_g_per_cm3": 9.12, "formation_energy_eV_per_atom": -1.284, "band_gap_eV": 0.0, "magnetic_order": "antiferromagnetic", "net_spin_moment_μB_per_formula_unit": 0.0, "largest_atomic_spin_moment_μB": 0.17}, "structure": {"cell": {"a": 4.096}, "sites": [["Ba", "1a", 0, 0, 0], ["Ir", "1b", 0.5, 0.5, 0.5], ["O", "3c", 0, 0.5, 0.5]], "relaxed_in": "RPBE", "starting_structure": "a calculated one from the Materials Project", "before_relaxation": {"space_group": "Pm-3m", "cell": {"a": 4.077}, "sites": [["Ba", "1a", 0, 0, 0], ["Ir", "1b", 0.5, 0.5, 0.5], ["O", "3c", 0, 0.5, 0.5]]}}, "notes_on_the_results": {"notes": ["Relaxed BaIrO₃: space group Pm-3m, 5 atoms in the primitive cell, 13.75 Å³ per atom, 9.12 g/cm³", "Neighbours: Ba has 12 O at 2.90 Å [BaO₁₂ cuboctahedron]. Ir has 6 O at 2.05 Å [IrO₆ octahedron]. O has 2 Ir at 2.05 Å (180° apart) and 4 Ba at 2.90 Å. The shortest Ba–Ir distance is 3.55 Å.", "Formation energy: −1.284 eV per atom, from bcc Ba (space group Im-3m), fcc Ir (space group Fm-3m) and O₂ molecules.", "Magnetism: undecided, since the lowest states are too close to rank with confidence. The results here are for one of them, which is antiferromagnetic, with no net moment. Spins are opposed in 1/3 of the Ir–Ir pairs at 4.10 Å and in 2/3 at 5.79 Å. The spins form alternating (100) layers, 4.1 Å apart. The pairs that O bridges at over 140° are Ir–O–Ir at 4.10 Å (180°), 1/3 opposed. The moments within atomic spheres, whose radii are about 0.4 of each atom's shortest bond and so grow with it, are Ir ±0.17; O ±0.05 and 0.00 μB.", "This is the lowest state found from ten collinear starts. On the structure relaxed from parallel spins, rougher runs with fewer k-points give the states these energies in meV per Ir, by the share of Ir–Ir pairs that are opposed: parallel (0.3 μB on Ir), 0; this order (1/3 at 4.10 Å), +8.4; no moments, +13.5. With each relaxed and with the full k-points, this state lies 0.4 meV per Ir below the state without moments.", "Band gap (RPBE): none, so it is a metal. The density of states at the Fermi level, averaged over about 0.1 eV, is 0.89 per eV per atom."]}, "run_times": {"this_calculation": ["The learned potential PET-MAD, first guess at the structure, which DFT may not use (5 atoms): 11 s on 4 vCPUs (AMD EPYC).", "RPBE single point, 27 runs: from 3 s (5 atoms, 256 k-points, light settings) to 30 s (10 atoms, 864 k-points, spin-polarised) on 4 vCPUs, summing to 3.8 min.", "RPBE relaxation (5 atoms, 9×9×9 k-mesh, spin-polarised, 4 steps): 13 s on 4 vCPUs (Intel Xeon).", "RPBE relaxation, 2 runs (10 atoms, spin-polarised): 8 s (294 k-points, 5 steps) and 54 s (864 k-points, 4 steps) on 16 vCPUs (Intel Xeon).", "RPBE single point with band energies (10 atoms, 864 k-points, bands at 160 k-points, spin-polarised): 38 s on 16 vCPUs (Intel Xeon).", "Together these used 43 vCPU-minutes."]}}